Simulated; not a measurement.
{"formula": "LiTlOsCl6", "space_group": "P-31c", "property": "altermagnetism and spin splitting", "method": {"name": "r²SCAN+rVV10", "program": "dft", "known_error": "Its classing of a given order agreed with a second analysis for all 137 antiferromagnets in our tests, so it is as sure as the calculated order and structure."}, "notes": ["The values leave out spin–orbit coupling.", "The remaining notes are on the crystal's structure and ground state.", "The ground state's two gaps alone don't show whether spin–orbit coupling has inverted the bands.", "Without a U, the gap in r²SCAN+rVV10 of a compound with moments on an open d shell can be several times too narrow.", "With spin–orbit coupling a gap in r²SCAN+rVV10 is usually too narrow, unless the bands are inverted, so it needn't be nearer the real one than the gap without.", "The magnetic orders were compared without spin–orbit coupling, which is strong on Os, and can change which is lowest.", "r²SCAN+rVV10 can choose the wrong magnetic order, or give one to a crystal that really has none."], "structure": {"cell": {"a": 6.339, "c": 13.547}, "sites": [["Li", "2c", "1/3", "2/3", 0.25], ["Tl", "2b", 0, 0, 0], ["Os", "2d", "2/3", "1/3", 0.25], ["Cl", "12i", 0.0208, 0.3811, 0.6494]], "relaxed_in": "r²SCAN+rVV10", "starting_structure": "a calculated one from the Alexandria database"}, "values": {"is_altermagnet": false, "largest_spin_moment_within_a_sphere_μB": 1.16}, "ground_state": {"method": "r²SCAN+rVV10", "program": "dft", "energy_above_hull_meV_per_atom": 58, "magnetic_order": "antiferromagnetic"}, "notes_on_the_results": {"notes": ["In the calculated order, spins are parallel out to 6.34 Å, and opposed in all of the Os–Os pairs at 7.70 Å and in all at 9.97 Å. The real crystal's pattern can be another.", "It isn't an altermagnet, since an inversion takes one spin's atoms to the other's, which makes the two spins' bands the same at every k-point. None of the orders that were searched is one."]}}